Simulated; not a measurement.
{"formula": "Cs2UO2Cl4", "space_group": "C2/m", "property": "Bader charges", "method": {"name": "r²SCAN+rVV10, with Bader's analysis of the density", "program": "our DFT code", "known_error": "In our tests on over 100 crystals, our DFT code's and VASP's mean charges of an element differed by 0.01 e in the median, and by about 0.3 e at most, in perchlorates, where our DFT code's match a calculation with all the electrons."}, "notes": ["A Bader charge is not an oxidation state: in a salt it's usually smaller, and in an alloy it also counts how the atoms share the space.", "Our own script averages the atoms' charges, and gives any maximum of the density on a bond between two like atoms of a non-metal or metalloid to those atoms.", "The values leave out spin–orbit coupling.", "The remaining notes are on the crystal's structure and ground state.", "Where empty 5f levels set the gap, that in r²SCAN+rVV10 can be far narrower than a hybrid functional's, and we haven't tested it against measurement.", "With spin–orbit coupling a gap in r²SCAN+rVV10 is usually too narrow, so it needn't be nearer the real one than the gap without."], "structure": {"cell": {"a": 11.818, "b": 7.581, "c": 5.805, "beta": 101.41}, "sites": [["Cs", "4i", 0.3331, 0, 0.6756], ["U", "2a", 0, 0, 0], ["O", "4i", 0.1206, 0, 0.2394], ["Cl", "8j", 0.1009, 0.2543, 0.7945]], "relaxed_in": "r²SCAN+rVV10", "starting_structure": "a measured one from the Crystallography Open Database"}, "values": {"mean_charges_e": {"Cs": 0.88, "U": 2.87, "O": -0.94, "Cl": -0.69}, "mean_basin_volumes_Å3": {"Cs": 36.4, "U": 16.1, "O": 18.8, "Cl": 32.1}}, "ground_state": {"method": "r²SCAN+rVV10", "program": "our DFT code", "energy_above_hull_meV_per_atom": 0, "magnetic_order": "none"}, "run_times": {"this_property": ["Our DFT code, r²SCAN+rVV10 single point with Bader charges (9 atoms, 180 k-points): 10 s on 16 vCPUs (AMD EPYC)."]}}